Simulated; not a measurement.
{"formula": "C18H24K2O8S2", "space_group": "P-1", "property": "orbital make-up of the electronic states", "method": {"name": "r²SCAN+rVV10, with Löwdin's projections of the states", "program": "our DFT code", "known_error": "In our tests on 61 crystals, our DFT code and VASP agreed within 0.05 eV on a centre and 1 point on a share nine times in ten, but another choice of orbitals often changes a share by 10 to 60% of itself, and typically moves a centre by 0.1 eV, or by 0.3 for an early metal's d and 0.7 for a metal's p."}, "notes": ["Our DFT code projects the states on free atoms' orbitals, made orthogonal by Löwdin's method, and our own script averages over energy, so counts and shares are approximate.", "A shell's centre is the mean energy of the middle 80% of its filled states, over all its element's atoms, and its marks are the means around their 10% and 90% points. Its count includes its share of the bonds, so a formally empty shell has one too.", "What a shell has below the lowest energy that is counted, as in the 2s bands of N, O and F, is left out, so its count can be short.", "Energies are from the valence-band top, and states are counted down to −12 eV, or −17 for K 3p. A shell may have gaps between its marks, so its centre is a mean and needn't be a level. Weight in a distant band can pull a mark far out, and the centre too.", "The shares of the highest filled and the lowest empty state are means over any states that are degenerate with them. Those within 0.3 eV can differ, since a flatter band nearby can outweigh that state.", "The rest of the states lies in shells that aren't named, such as most elements' outer s, or in no orbital, as between the atoms. Most metals' empty p shells aren't projected on, so their neighbours' counts and shares take in part of that weight.", "The remaining notes are on the crystal's structure and ground state.", "The gap in r²SCAN+rVV10 is typically 20 to 30% too narrow, by our tests."], "caution": "The crystal's structure or ground state is in some doubt; see the notes after the results.", "structure": {"cell": {"a": 5.553, "b": 6.582, "c": 14.994, "alpha": 82.24, "beta": 81.72, "gamma": 74.7}, "sites": [["K", "2i", 0.1575, 0.2075, 0.4915], ["H", "2i", 0.0628, 0.4457, 0.2459], ["H", "2i", 0.024, 0.6665, 0.0884], ["H", "2i", 0.0977, 0.9478, 0.3143], ["H", "2i", 0.2461, 0.2698, 0.1057], ["H", "2i", 0.2601, 0.0286, 0.0063], ["H", "2i", 0.2457, 0.6562, 0.9926], ["H", "2i", 0.2794, 0.7699, 0.3672], ["H", "2i", 0.2982, 0.0999, 0.8424], ["H", "2i", 0.3466, 0.7321, 0.1802], ["H", "2i", 0.4509, 0.4892, 0.1333], ["H", "2i", 0.4834, 0.9243, 0.7059], ["H", "2i", 0.4355, 0.2935, 0.9186], ["C", "2i", 0.0133, 0.9254, 0.8792], ["C", "2i", 0.0183, 0.6701, 0.7755], ["C", "2i", 0.0848, 0.2289, 0.1468], ["C", "2i", 0.0958, 0.9688, 0.0356], ["C", "2i", 0.1844, 0.7277, 0.0564], ["C", "2i", 0.2193, 0.9786, 0.8248], ["C", "2i", 0.2242, 0.7244, 0.7234], ["C", "2i", 0.3253, 0.8793, 0.7476], ["C", "2i", 0.397, 0.6604, 0.1163], ["O", "2i", 0.191, 0.9201, 0.3659], ["O", "2i", 0.2045, 0.4685, 0.6087], ["O", "2i", 0.337, 0.7913, 0.5511], ["O", "2i", 0.3813, 0.4943, 0.3674], ["S", "2i", 0.3554, 0.611, 0.6211]], "relaxed_in": "r²SCAN+rVV10", "starting_structure": "a measured one from the Crystallography Open Database"}, "values": {"filled_shells": {"K 3p": {"electrons_per_atom": 6.0, "centre_eV": -10.88, "lower_mark_eV": -11.0, "upper_mark_eV": -10.7}, "H 1s": {"electrons_per_atom": 0.7, "centre_eV": -4.89, "lower_mark_eV": -9.4, "upper_mark_eV": -2.1}, "C 2p": {"electrons_per_atom": 3.0, "centre_eV": -4.1, "lower_mark_eV": -8.8, "upper_mark_eV": -0.8}, "O 2p": {"electrons_per_atom": 4.9, "centre_eV": -2.73, "lower_mark_eV": -6.5, "upper_mark_eV": -0.6}, "S 3p": {"electrons_per_atom": 1.5, "centre_eV": -6.16, "lower_mark_eV": -9.9, "upper_mark_eV": -4.0}}, "shares_within_0.3_eV_of_the_valence_band_top_percent": {"C 2p": 55, "O 2p": 43, "H 1s": 1, "the rest": 1}, "shares_within_0.3_eV_of_the_conduction_band_bottom_percent": {"C 2p": 88, "O 2p": 3, "S 3p": 1, "H 1s": 1, "the rest": 7}, "shares_of_the_highest_filled_state_percent": {"C 2p": 79, "O 2p": 19, "H 1s": 1, "the rest": 1}, "shares_of_the_lowest_empty_state_percent": {"C 2p": 87, "O 2p": 4, "S 3p": 2, "H 1s": 1, "the rest": 7}}, "ground_state": {"method": "r²SCAN+rVV10", "program": "our DFT code", "energy_above_hull_meV_per_atom": 119, "magnetic_order": "none"}, "notes_on_the_results": {"notes": ["The highest energy at which K 3p holds most of the states is −10.72 eV, and the next band begins 0.20 eV above that.", "The remaining notes are on the crystal's structure and ground state.", "Its volume ends 8% smaller than in the measured structure from which it began."]}, "run_times": {"this_property": ["Our DFT code, r²SCAN+rVV10 single point with density of states (54 atoms, 60 k-points, 396-point k-mesh for the density of states): 2.0 min on 16 vCPUs (AMD EPYC)."]}}